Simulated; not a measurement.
{"material": "amorphous Co₅₆Zr₁₇B₁₅Fe₁₂", "nominal_atomic_percent": {"B": 15.0, "Co": 56.0, "Fe": 12.0, "Zr": 17.0}, "how_its_cells_were_made": "The learned potential PET-OMat-S 1.0 cooled 4 melts of about 100 atoms (starting temperature 3200 to 3500 K) at 87 to 97 K/ps, with its pressure corrected to DFT's, to 45% of their starting temperature, and then to 300 K in a few ps. VASP, in r²SCAN at one k-point, with collinear spin from a ferromagnetic start, then relaxed each glass's atoms and volume at 0 K. So fast a quench leaves more disorder than a real glass has, and the composition may really crystallise or unmix.", "cell": "Number 2 of 4. One cell's values scatter about the glass's.", "atoms_in_the_cell": {"B": 15, "Co": 57, "Fe": 12, "Zr": 17}, "structure": {"method": "A learned potential's quench, relaxed in r²SCAN by VASP.", "cubic_cell_side_angstrom": 10.681, "positions_angstrom": {"B": [[5.06, 0.9, 0.8], [1.11, 0.1, 6.67], [4.0, 9.33, 3.81], [9.03, 1.62, 9.2], [1.07, 10.23, 8.46], [6.34, 7.41, 8.46], [5.9, 7.02, 4.15], [7.99, 9.79, 4.19], [3.56, 4.59, 9.37], [0.29, 4.91, 8.21], [3.45, 8.41, 0.2], [10.5, 8.21, 1.45], [7.35, 2.62, 5.35], [4.88, 3.83, 1.83], [9.14, 3.92, 3.05]], "Co": [[1.26, 9.33, 0.43], [0.21, 4.77, 3.87], [7.01, 7.08, 2.37], [6.92, 4.29, 2.12], [1.67, 1.43, 8.13], [5.82, 4.1, 9.38], [7.79, 7.75, 4.66], [0.61, 9.56, 2.81], [0.23, 8.89, 7.08], [3.07, 4.39, 3.2], [10.04, 0.55, 7.71], [9.2, 3.6, 5.34], [3.05, 6.56, 9.94], [9.27, 0.32, 3.09], [3.29, 4.58, 0.81], [9.76, 5.08, 9.97], [7.88, 2.45, 3.41], [3.94, 7.38, 4.23], [1.91, 2.51, 3.84], [10.59, 6.84, 8.42], [2.01, 3.72, 7.94], [8.96, 8.53, 2.76], [6.49, 9.28, 9.14], [8.52, 7.76, 8.02], [10.5, 2.99, 8.78], [4.61, 0.05, 5.32], [7.06, 6.58, 6.56], [4.86, 0.21, 2.73], [8.07, 3.48, 9.2], [9.04, 4.87, 7.44], [0.5, 4.54, 6.28], [0.46, 6.99, 0.01], [8.51, 10.42, 9.65], [6.03, 9.12, 3.99], [0.57, 0.49, 4.61], [3.02, 9.67, 1.82], [9.84, 9.35, 4.98], [5.16, 9.6, 0.28], [2.69, 1.25, 5.92], [4.99, 5.61, 2.88], [4.54, 2.76, 10.6], [5.07, 10.52, 7.7], [7.38, 5.75, 8.79], [6.73, 0.69, 4.24], [4.78, 5.37, 5.54], [7.68, 5.04, 0.25], [1.46, 4.96, 9.84], [2.05, 6.04, 4.63], [10.33, 9.07, 9.37], [2.85, 9.84, 7.44], [6.06, 2.17, 1.87], [9.74, 10.12, 0.94], [8.88, 1.07, 5.29], [5.0, 5.89, 8.01], [6.29, 1.41, 6.52], [0.45, 2.23, 6.13], [2.18, 2.64, 10.16]], "Fe": [[6.62, 4.03, 6.95], [0.31, 7.36, 3.58], [2.74, 0.39, 3.67], [2.64, 3.89, 5.6], [1.0, 0.97, 1.77], [4.33, 8.3, 8.91], [3.35, 2.11, 1.85], [8.48, 2.3, 7.24], [4.93, 8.21, 2.13], [0.24, 0.85, 10.04], [10.33, 2.36, 3.57], [1.89, 8.36, 9.07]], "Zr": [[5.05, 8.19, 6.29], [7.17, 10.3, 1.66], [2.48, 6.27, 7.31], [4.23, 2.72, 7.69], [8.26, 7.76, 10.55], [2.3, 6.92, 1.92], [8.83, 2.36, 0.9], [7.8, 9.88, 6.82], [7.34, 5.08, 4.42], [3.17, 0.21, 10.0], [1.95, 8.84, 5.11], [9.91, 6.74, 5.79], [6.51, 1.34, 9.47], [0.89, 3.81, 1.4], [5.32, 6.27, 0.2], [4.95, 2.73, 4.29], [9.43, 5.99, 1.97]]}}, "density": {"method": "The volume that VASP's r²SCAN gave after the learned potential's quench.", "known_error": "Against 31 measured amorphous metals it was 3% high on average, and its root-mean-square error in a change was 9%.", "g_per_cm3": 7.83}}